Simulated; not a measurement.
{"formula": "CdTcO4I", "space_group": "C2/m", "property": "band gap", "method": {"name": "HSE06, without phonons or spin–orbit coupling, but for the values that name the coupling", "program": "dft", "known_error": "In our tests on 25 oxides of early transition metals to which it gave 2 to 4 eV, HSE06 missed the measured gap, mostly an edge of absorption, by 0.4 eV on average, and was usually too wide."}, "notes": ["HSE06's band edges were sought on its k-mesh, at points where the ground state's bands lie at or near their edges, and where its own levels pointed to a narrower gap. So a place that symmetry doesn't fix is usually taken from those bands, and is only rough.", "The change that spin–orbit coupling makes to the gap is from HSE06 made self-consistent with it.", "Coordinates of k are in the reciprocal axes of the conventional cell."], "structure": {"cell": {"a": 9.894, "b": 7.362, "c": 10.096, "beta": 119.28}, "sites": [["Cd", "4i", 0.0325, 0, 0.2062], ["Tc", "4i", 0.2856, 0, 0.6547], ["O", "4i", 0.1297, 0, 0.686], ["O", "4i", 0.2213, 0, 0.463], ["O", "8j", 0.102, 0.3121, 0.2654], ["I", "4i", 0.2375, 0, 0.0832]], "relaxed_in": "r²SCAN", "starting_structure": "a calculated one from the Alexandria database"}, "values": {"band_gap_eV": 2.19, "gap_type": "direct", "valence_top_at": "near k = (0.89, 0, −0.6)", "conduction_bottom_at": "near k = (0.89, 0, −0.6)", "least_direct_gap_eV": 2.19, "band_gap_with_spin_orbit_eV": 2.12, "least_direct_gap_with_spin_orbit_eV": 2.12}, "ground_state": {"method": "r²SCAN", "program": "dft", "energy_above_hull_meV_per_atom": 10, "band_gap_eV": 1.57, "band_gap_with_spin_orbit_eV": 1.51, "magnetic_order": "none"}, "notes_on_the_results": {"notes": ["The valence bands are as high at the zone-boundary point k = (1, 0, −0.5), to within 0.01 eV."]}, "run_times": {"this_property": ["HSE06 single point with band energies, 2 runs (14 atoms): 16 s (15 k-points, bands at 3 k-points) and 29 s (45 k-points, bands at 8 k-points) on 16 vCPUs (Intel Xeon).", "HSE06+SOC single point with band energies (14 atoms, 15 k-points, bands at 3 k-points): 83 s on 32 vCPUs (Intel Xeon).", "Together these used 56 vCPU-minutes."]}}